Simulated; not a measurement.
{"formula": "Sr2CaTi3O9", "space_group": "Pm", "property": "point defect", "of": {"defect": "Ti vacancy", "site": ["Ti", "2c", 0.5023, 0.2499, 0.0145]}, "method": {"name": "HSE06 supercell at one k-point, with the atoms held where r²SCAN left them after a search in PBEsol, and corrected for its size", "program": "VASP 6.6.1, with our DFT code for the band gap and the permittivities, and pydefect 0.10.1 for the correction"}, "notes": ["Only the nearest neighbours are listed, so longer bonds may be left out.", "In such a compound of Ti, HSE06's gap may be too wide as well as too narrow, and the levels' depths err with it.", "The remaining notes are on the crystal's structure and ground state.", "The gap in r²SCAN is typically 20 to 30% too narrow, by our tests."], "caution": "Some of these results are doubtful; see the notes after them.", "values": {"host_band_gap_eV": 3.71, "stable_charges": [2, 0, -4], "further_charges_may_be_stable": true, "transition_levels": [{"charges": "+2/0", "above_valence_band_eV": 0.98, "below_conduction_band_eV": 2.73}, {"charges": "0/-4", "above_valence_band_eV": 1.45, "below_conduction_band_eV": 2.26}]}, "structure": {"cell": {"a": 5.505, "b": 23.207, "c": 5.51, "beta": 90.13}, "sites": [["Sr", "1a", 0, 0, 0], ["Sr", "1a", 0.5006, 0, 0.5041], ["Sr", "2c", 0.0015, 0.334, 1.0004], ["Sr", "2c", 0.0055, 0.1672, 0.0162], ["Sr", "2c", 0.5019, 0.3328, 0.5019], ["Ca", "1b", 0.0068, 0.5, 0.0478], ["Ca", "1b", 0.4974, 0.5, 0.5475], ["Ca", "2c", 0.4984, 0.1668, 0.5335], ["Ti", "2c", 0.5025, 0.0846, 0.0165], ["Ti", "2c", 0.5023, 0.2499, 0.0145], ["Ti", "2c", 0.5066, 0.419, 0.024], ["Ti", "2c", 0.9967, 0.4186, 0.5229], ["Ti", "2c", 0.9981, 0.0841, 0.5131], ["Ti", "2c", 0.9992, 0.2502, 0.513], ["O", "1a", 0.0429, 0, 0.4892], ["O", "1a", 0.4657, 0, 0.0147], ["O", "1b", 0.5698, 0.5, 0.9794], ["O", "1b", 0.9382, 0.5, 0.4888], ["O", "2c", 0.0464, 0.3345, 0.4963], ["O", "2c", 0.2239, 0.4282, 0.7799], ["O", "2c", 0.2438, 0.0896, 0.7629], ["O", "2c", 0.2492, 0.2438, 0.7582], ["O", "2c", 0.2752, 0.2397, 0.2669], ["O", "2c", 0.2796, 0.0949, 0.2713], ["O", "2c", 0.286, 0.4298, 0.2798], ["O", "2c", 0.4621, 0.3343, 0.0109], ["O", "2c", 0.547, 0.1671, 0.9762], ["O", "2c", 0.7279, 0.4092, 0.7234], ["O", "2c", 0.7436, 0.0755, 0.7356], ["O", "2c", 0.7487, 0.2586, 0.7407], ["O", "2c", 0.7706, 0.256, 0.2371], ["O", "2c", 0.7747, 0.0789, 0.2321], ["O", "2c", 0.7823, 0.4113, 0.2224], ["O", "2c", 0.95, 0.1671, 0.5083]], "relaxed_in": "r²SCAN", "starting_structure": "a calculated one from the Alexandria database"}, "ground_state": {"method": "r²SCAN", "program": "our DFT code", "energy_above_hull_meV_per_atom": 11, "magnetic_order": "none"}, "notes_on_the_results": {"notes": ["Charges from +2 to −4 were calculated, in a supercell of 240 atoms whose images lie 11.0 Å apart. There, at one mean-value k-point, away from Γ, VASP relaxed 68 defect structures with PBEsol, and then, with r²SCAN, the best at each charge that the defect held. A relaxation stops, often at its first step in the second functional, once it is predicted to gain under 4 meV more in the first or 8 meV in the second, and that gain is counted. One that runs out of steps may have up to 50 meV left. The size correction (after Kumagai and Oba) uses a static permittivity of 73 to over 200 by axis. Of three sites it is on the one that is lowest at a charge of −4, by 0.02 and 0.12 eV in PBEsol. Its other charges were started only there, and on another site its levels may differ. Of the six sites that Ti has, only three were calculated.", "VASP then ran HSE06 on eight of the defect's structures and on the perfect cell, with the atoms held. Those are the states that were stable in r²SCAN or might become so, and the hybrid hasn't tested any other charge. The valence-band top is the perfect cell's highest level, moved by r²SCAN's step from its k-point to the true top, and the gap of 3.7 eV is HSE06's by our DFT code.", "As the Fermi level rises through the gap, the defect's charge goes from +2 to 0, then −4. (+2/0) lies 0.98 eV above the valence-band top and 2.73 eV below the conduction-band bottom. It takes more than one electron at once, but there the charge +1 lies 0.07 eV higher, so near that a negative U isn't shown. (0/−4) lies 1.45 eV above the valence-band top and 2.26 eV below the conduction-band bottom. It takes more than one electron at once (negative U), and there the charge −1 lies 0.26 eV higher, −2 lies 0.49 eV higher and −3 lies 0.43 eV higher.", "Counting from the valence-band top, the study from r²SCAN's energies, in the same gap, has (+2/0) at 1.07 eV; (0/−4) at 1.36 eV.", "At a charge of −4, its 6 nearest O (at first 1.89 to 2.04 Å away) move about 0.15 Å outwards. At a charge of 0, one O atom nearby moves 1.5 Å, and then has 2 O at 1.46 Å. At a charge of +2, one O atom nearby moves 1.4 Å, and then has 1 O at 1.37 Å, while one other O atom moves 0.9 Å towards the site, and 4 atoms have between them formed 2 O–O bonds of 1.38 Å.", "At a charge of −1, HSE06 leaves a force of 1.6 eV/Å, net of any in the perfect cell, on an atom of a localised state that misses being stable by 0.26 eV, so that state might gain up to some tenths of an eV by relaxing.", "At a charge of +2 at least one starting structure didn't settle, or rearranged the whole cell, and is left out. At a charge of −2 or above, the vacancy's holes can bond the anions around it in many ways. So further starting structures brought those anions together, or moved one towards the empty site. The most promising new structures, if any, were also relaxed in r²SCAN, and count where it finds them clearly lower. A still lower one isn't ruled out."], "on_the_method": {"known_error": "This sort of defect wasn't checked systematically, but donors' levels deeper than 0.1 eV were 0.3 eV from measured ones on average, and anion vacancies' 0.5 eV."}}, "run_times": {"this_property": ["Our DFT code, r²SCAN single point (60 atoms, 15 k-points): 19 s on 16 vCPUs (AMD EPYC).", "Our DFT code, HSE06 single point with band energies (60 atoms, 15 k-points, bands at 2 k-points): 8.2 min on 32 vCPUs (AMD EPYC).", "Our DFT code, r²SCAN single point with band energies (60 atoms, 30 k-points, bands at 4 k-points): 30 s on 16 vCPUs (AMD EPYC).", "Our DFT code, r²SCAN DFPT Γ-point phonons, permittivity and Born charges with their ground state (60 atoms, 24 k-points, further k-points of its own for the field's response): 20 min on 16 vCPUs (AMD EPYC).", "Our DFT code, r²SCAN DFPT Γ-point phonons with their ground state (60 atoms, 80 k-points): 53 min on 16 vCPUs (AMD EPYC).", "pydefect, finite-size charge corrections, 71 runs: 2 to 13 s each on 4 vCPUs, summing to 5.6 min.", "Its runs, timed or not, include those on the perfect crystal, and the semilocal search for the defect's structures."]}}